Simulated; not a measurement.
{"formula": "HgZnTe2", "space_group": "Pna2_1", "property": "relaxed structure and formation energy", "method": {"name": "r²SCAN+rVV10", "program": "dft"}, "notes": ["A learned potential took the relaxation's first steps, and DFT finished it. No distortion of lower symmetry was looked for, except any that an order of spins or orbitals brings, so the crystal may be unstable against one.", "The values with spin–orbit coupling rest on a further run, with no atom moved. All the others leave it out.", "The hull is built from a list of measured and predicted phases of these elements, in the same method. Most of those were relaxed by a learned potential and then loosely by DFT, which in a few left the potential's cell as it was.", "A label such as Te1 counts that element's sites, in the structure's order.", "The formation energy is relative to solid Hg, hcp Zn and trigonal Te.", "Its two gaps alone don't show whether spin–orbit coupling has inverted the bands.", "Without spin–orbit coupling, a narrow gap in r²SCAN+rVV10 of a compound of Sb, Te, Hg or Tl can be too wide as well as too narrow.", "With spin–orbit coupling a gap in r²SCAN+rVV10 is usually too narrow, unless the bands are inverted, so it needn't be nearer the real one than the gap without."], "caution": "Some of these results are doubtful; see the notes after them.", "values": {"formation_energy_eV_per_atom": -0.339, "energy_above_hull_meV_per_atom": 8, "cohesive_energy_eV_per_atom": 2.2, "band_gap_eV": 0.64, "gap_is_direct": true, "least_direct_gap_eV": 0.64, "density_g_per_cm3": 6.94, "volume_Å3_per_atom": 31.17, "magnetic_order": "none", "formation_energy_with_spin_orbit_eV_per_atom": -0.343, "band_gap_with_spin_orbit_eV": 0.38, "least_direct_gap_with_spin_orbit_eV": 0.38, "dimensions_of_bonding": 3, "is_polar": true, "nearest_neighbours_Å": {"Zn–Te": 2.63, "Hg–Te": 2.82}, "neighbours": {"Hg": "4 Te (2 at 2.82 and 2 at 2.83 Å) [HgTe₄ tetrahedron]", "Zn": "4 Te (3 at 2.63 and 1 at 2.64 Å) [ZnTe₄ tetrahedron]", "Te1": "2 Zn at 2.63 and 2.64 Å and 2 Hg at 2.82 and 2.83 Å", "Te2": "2 Zn at 2.63 Å and 2 Hg at 2.82 and 2.83 Å"}, "lowest_mixture_of_other_formulas": [{"formula": "HgTe", "space_group": "F-43m", "share_of_atoms": 0.5, "formation_energy_eV_per_atom": -0.161, "structure_is_from": "the Materials Project"}, {"formula": "ZnTe", "space_group": "F-43m", "share_of_atoms": 0.5, "formation_energy_eV_per_atom": -0.534, "structure_is_from": "the Materials Project"}], "energy_above_that_mixture_meV_per_atom": 8}, "structure": {"cell": {"a": 7.673, "b": 8.883, "c": 7.317}, "sites": [["Hg", "4a", 0.0865, 0.1242, 0], ["Zn", "4a", 0.079, 0.6255, 0.0032], ["Te", "4a", 0.0714, 0.6139, 0.6428], ["Te", "4a", 0.0948, 0.1362, 0.6148]], "relaxed_in": "r²SCAN+rVV10", "before_relaxation": {"source": "a calculated one from the Alexandria database", "space_group": "Pna2_1", "cell": {"a": 7.813, "b": 9.048, "c": 7.44}, "sites": [["Hg", "4a", 0.0879, 0.1241, 0], ["Zn", "4a", 0.0803, 0.6256, 0.0021], ["Te", "4a", 0.0703, 0.6138, 0.6413], ["Te", "4a", 0.0939, 0.1363, 0.6139]]}}, "notes_on_the_results": {"notes": ["With a gap as narrow as this crystal's, r²SCAN+rVV10 can put the wrong valley lowest, as it does in Ge.", "Through its 4 Te, Hg shares corners with 4 Hg (Hg–Te–Hg 104 to 105°) and 8 Zn. Through its 4 Te, Zn shares corners with 8 Hg and 4 Zn (Zn–Te–Zn 114 to 115°).", "Another structure of this formula, one built by analogy in space group I-42d, lies 5 meV per atom below the crystal. That structure has a formation energy of −0.345 eV per atom and 31.2 Å³ per atom, and is listed with 8 atoms in its primitive cell. On its own mesh of k-points, that structure's gap is 0.6 eV in r²SCAN+rVV10 (a full calculation, which looks between those k-points, may find it up to 1 eV narrower, or closed).", "No moments survive from a start with parallel spins.", "The band gap is direct, at Γ."], "on_the_method": {"known_error": "On compounds with a large volume per atom in our tests, it missed measured formation enthalpies by 0.06 eV per atom and volumes by 1.7% on average. Its competing phases and elements may have used any of our builds. Put on one zero, their energies agreed within 0.13 meV per atom in nine of ten, but about one magnetic run in fifty ended in another state."}}, "run_times": {"relaxation_and_ground_state": ["The learned potential PET-MAD, first guess at the structure, which DFT may not use (16 atoms): 14 s on 4 vCPUs (Intel Xeon).", "r²SCAN+rVV10 single point, 2 runs (16 atoms): 26 s (36 k-points) and 33 s (3×3×3 k-mesh, spin-polarised) on 4 vCPUs (AMD EPYC).", "r²SCAN+rVV10 single point, 2 runs (16 atoms): 17 s (96 k-points) and 20 s (128 k-points) on 16 vCPUs (AMD EPYC).", "r²SCAN+rVV10 relaxation (16 atoms, 36 k-points, 4 steps): 20 s on 16 vCPUs (AMD EPYC).", "r²SCAN+rVV10 single point with band energies (16 atoms, 48 k-points, bands at 72 k-points): 29 s on 16 vCPUs (AMD EPYC).", "r²SCAN+rVV10 single point with band energies (16 atoms, 48 k-points, bands at 4 k-points): 35 s on 4 vCPUs (AMD EPYC).", "r²SCAN+rVV10+SOC single point with band energies, 2 runs (16 atoms, 36 k-points): 30 s (with a search for the band edges over many further k-points) and 44 s (bands at 14 k-points) on 16 vCPUs (AMD EPYC).", "Together these used 50 vCPU-minutes."]}}